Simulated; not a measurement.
{"material": "amorphous SiO₂/largely crystalline HfO₂ with an oxide layer of Ho, at 3.6×10¹⁴ cations/cm²", "family": "thinner and thicker dipole layers between amorphous silica and largely crystalline hafnia", "design": {"dopant": "Ho", "codopant": null, "share": 50, "cations": 4}, "added_cations_1e14_per_cm2": {"Ho": 3.63}, "method": "Learned potentials made this structure. NEP89 quenched the two films, and PET-MAD relaxed them, and then, with every mass set to 25 u, melted the middle of the stack at 5000 K, held it at 3200 K for 4.5 ps, cooled it to 1400 K in 9 ps and then to 100 K, and relaxed it. r²SCAN in our DFT code at 500 eV (PAW, Γ point, dipole correction) then relaxed it for up to 12 steps, towards 0.12 eV/Å. Atoms tagged 0 stayed where the potentials put them, and those tagged 2 moved as one body. The undoped stacks' and crystalline oxides' values were calculated beforehand in our DFT code, with the same PAW files. A threshold shift is the vacuum step of a blank, which is the same stack with a layer of HfO₂, less this stack's. The learned potential is poor for open 4f shells, so it melted Y in place of Ho, and only the DFT relaxation tells the two apart. There Ho is trivalent, with its 4f electrons held in the core, so their levels are left out of the gap. The blank's layer has as many cations as this one. What HSE06 adds to the blank is taken from a blank with eight. No cell was tested for whether bonds still join the silica to the hafnia.", "check_against_measurements": "At this dose the method failed its check. With La, Al and Y, mean shifts from the blank were 0.165 V off, where predicting no shift gives 0.166, though the three came out in the measured order. From the stack with no layer, which wasn't the check's zero, they were 0.05 V off. The measured values were interpolated or scaled from other doses, and the other elements and quantities are unchecked at this one. No measured shift was compared for Ho.", "limits": "There is no silicon channel, gate metal or fixed charge, and the layer was put at the interface by hand. The potentials have no explicit long-range electrostatics. PET-MAD's energies favour large dipoles more than r²SCAN's do, so it probably exaggerates differences between layers. The slab's free faces can set its gap. The melt's height is fixed by an assumed volume for each oxide, which the added thickness mostly repeats.", "note": "This is one small glass. Its step scatters from glass to glass by 0.6 to 1.2 V, depending on the layer, so only the mean of many is a prediction. A state's shares are as our DFT code divides it among the atoms, and another division would give other shares.", "caution": "Some of these results are doubtful; see the notes after them.", "zero_of_the_shifts": "The blank only adds HfO₂ to HfO₂, which should shift nothing, yet its vacuum step lies 0.21 ± 0.05 V from that of the stack with no layer, for an unknown cause. So the zero of these shifts is unsure by about that much, and those from the blank were mostly more negative than the measured ones. This layer's mean shift is negative from the blank and positive from the stack with no layer, so the calculation doesn't show which way it moves a threshold.", "threshold_shift_of_all_cells_V": {"mean": -0.063, "standard_error": 0.062, "cells": 128, "mean_from_the_stack_with_no_layer": 0.15}, "r2SCAN": {"vacuum_step_hafnia_less_silica_eV": -2.156, "slab_gap_eV": 3.221, "highest_filled_state_shares": {"Si": 0.01, "O": 0.94, "Hf": 0.0, "Ho": 0.05}, "lowest_empty_state_shares": {"Si": 0.0, "O": 0.38, "Hf": 0.61, "Ho": 0.0}, "threshold_shift_V": -0.251, "largest_force_left_eV_per_angstrom": 0.111, "dopants": {"Ho": {"effective_coordination_number": 4.13, "oxygen_bond_angstrom": 2.19, "share_of_its_oxygens_on_Si": 0.59, "share_of_its_oxygens_on_Hf": 0.76}}, "Si_O_Si_bridges": 40, "oxygens_on_one_Si": 16, "O_O_bonds": 0}, "structure_from_the_learned_potentials": {"cell_angstrom": [10.5, 10.5, 28.0], "elements": "Si O O O O O Si O O O O O Si Si O Si O O O Si O O O Si O Si Si Si O O Si Si O Si Si Si O O O Si Si O Si O O Si O O O O O Si O Si O O O O Si O Si O Si O O O O O O O O O O O O O O O Hf Hf O O O O O Hf Hf Hf Hf O O O O O O O Hf O Hf Hf O Hf O Hf Hf O O O O O Hf O O O O O O Hf O O O Hf O O Hf Hf O Hf O O Hf O Hf Hf O Hf O O O O O O Hf Hf O O O O Ho O Ho Ho Ho O", "tags": "1101111100111111100001001000011101100010000010000010101010100010111001111112221212212121112122112122222122211121121221121211111222122122111222111111111111", "positions_angstrom": [[10.259, 3.125, 11.311], [5.034, 4.752, 13.161], [5.498, 1.942, 7.886], [5.207, 7.955, 12.12], [6.505, 4.902, 11.033], [1.213, 7.692, 13.137], [2.633, 7.017, 9.486], [6.905, 6.373, 14.133], [8.62, 5.064, 6.786], [3.021, 6.167, 8.092], [3.678, 1.219, 12.625], [1.132, 3.858, 10.79], [5.075, 8.69, 10.689], [5.334, 4.046, 11.727], [3.66, 8.181, 9.977], [1.136, 0.024, 15.59], [8.692, 6.422, 11.868], [2.45, 4.68, 5.883], [6.457, 4.384, 8.115], [3.416, 8.642, 6.347], [3.221, 0.674, 7.526], [8.255, 5.842, 9.319], [1.993, 8.897, 7.143], [6.089, 3.212, 7.064], [7.755, 0.595, 16.627], [8.752, 9.887, 7.408], [2.376, 6.126, 6.577], [6.188, 8.374, 7.898], [5.011, 3.895, 6.06], [3.772, 1.624, 9.99], [2.344, 4.624, 11.491], [4.628, 1.246, 11.32], [9.232, 0.253, 6.109], [8.097, 5.347, 10.864], [6.159, 4.96, 14.379], [0.744, 7.982, 7.67], [3.233, 3.182, 7.879], [9.786, 8.64, 7.581], [1.149, 7.618, 9.201], [7.53, 5.58, 7.902], [8.826, 3.444, 6.687], [0.48, 1.343, 7.726], [0.002, 1.269, 6.166], [3.533, 9.895, 5.317], [2.513, 6.141, 10.865], [3.462, 3.5, 6.279], [7.404, 2.807, 6.216], [4.726, 8.61, 7.28], [8.807, 0.345, 8.727], [3.287, 2.171, 5.372], [6.638, 10.253, 13.482], [3.953, 1.818, 8.428], [10.395, 2.902, 12.924], [2.821, 0.724, 5.92], [3.813, 4.042, 11.114], [9.991, 2.781, 5.76], [5.715, 2.431, 11.675], [9.069, 2.975, 8.229], [6.671, 10.017, 17.283], [6.768, 6.92, 7.48], [9.789, 1.638, 8.786], [0.836, 6.633, 6.739], [3.231, 1.32, 14.155], [7.237, 9.408, 7.234], [5.167, 10.289, 10.956], [10.209, 1.815, 10.339], [2.234, 0.196, 16.91], [3.229, 7.18, 5.666], [1.272, 0.677, 5.406], [8.924, 3.95, 11.028], [6.983, 3.568, 14.388], [6.174, 8.435, 9.516], [0.537, 5.172, 18.622], [8.363, 5.309, 19.041], [10.467, 7.305, 17.544], [10.043, 5.313, 22.634], [1.986, 5.319, 22.673], [7.554, 3.571, 20.865], [1.729, 3.575, 18.499], [0.838, 0.064, 22.254], [5.202, 0.001, 17.809], [10.08, 3.563, 20.677], [1.987, 8.812, 22.673], [10.241, 5.406, 15.087], [4.787, 5.325, 22.615], [1.353, 0.12, 18.838], [3.418, 8.818, 21.139], [9.538, 1.795, 17.328], [0.803, 3.693, 14.486], [2.391, 8.832, 18.969], [4.789, 1.824, 22.617], [8.11, 6.747, 16.929], [10.08, 7.065, 20.677], [4.828, 7.07, 20.657], [3.228, 3.595, 17.17], [8.347, 1.906, 19.055], [8.671, 5.321, 21.161], [2.742, 6.822, 16.973], [8.67, 1.821, 21.161], [0.838, 7.066, 22.256], [7.556, 7.073, 20.866], [6.079, 0.073, 22.249], [4.787, 8.822, 22.613], [4.301, 5.466, 17.348], [0.839, 3.564, 22.256], [2.3, 0.065, 20.855], [4.828, 3.568, 20.66], [2.467, 2.659, 14.563], [5.187, 7.348, 17.722], [3.004, 5.327, 19.075], [6.08, 3.572, 22.248], [0.465, 9.081, 15.622], [6.15, 9.178, 15.994], [7.227, 5.323, 22.678], [0.509, 1.971, 18.719], [2.302, 3.568, 20.858], [10.043, 8.821, 22.633], [6.953, 6.877, 18.525], [5.827, 2.626, 17.527], [1.989, 1.814, 22.673], [2.236, 0.058, 14.39], [6.08, 7.072, 22.246], [5.878, 5.136, 18.597], [2.994, 1.691, 18.997], [1.644, 6.931, 18.631], [6.336, 8.386, 14.075], [0.475, 3.53, 16.688], [3.419, 1.817, 21.141], [7.23, 1.824, 22.683], [7.552, 0.074, 20.867], [7.192, 3.531, 18.652], [7.227, 8.824, 22.679], [3.418, 5.32, 21.141], [9.252, 8.649, 16.643], [2.299, 7.068, 20.854], [8.67, 8.823, 21.16], [0.056, 1.244, 15.562], [8.441, 3.581, 17.059], [7.551, 8.984, 18.243], [4.827, 0.071, 20.66], [10.047, 1.815, 22.63], [10.078, 0.061, 20.674], [9.661, 5.298, 17.098], [4.164, 1.743, 17.288], [2.003, 4.876, 13.077], [10.126, 10.233, 17.854], [4.341, 8.053, 14.625], [8.482, 8.461, 14.806], [3.94, 8.75, 16.599], [5.192, 5.117, 15.682], [6.713, 1.447, 14.668], [9.766, 7.082, 13.597], [3.126, 7.075, 13.092], [4.492, 1.249, 15.24]]}, "structure_after_r2SCAN": {"cell_angstrom": [10.5, 10.5, 28.0], "elements": "Si O O O O O Si O O O O O Si Si O Si O O O Si O O O Si O Si Si Si O O Si Si O Si Si Si O O O Si Si O Si O O Si O O O O O Si O Si O O O O Si O Si O Si O O O O O O O O O O O O O O O Hf Hf O O O O O Hf Hf Hf Hf O O O O O O O Hf O Hf Hf O Hf O Hf Hf O O O O O Hf O O O O O O Hf O O O Hf O O Hf Hf O Hf O O Hf O Hf Hf O Hf O O O O O O Hf Hf O O O O Ho O Ho Ho Ho O", "tags": "1101111100111111100001001000011101100010000010000010101010100010111001111112221212212121112122112122222122211121121221121211111222122122111222111111111111", "positions_angstrom": [[10.417, 3.069, 11.254], [5.098, 4.547, 13.047], [5.498, 1.942, 7.886], [5.303, 7.773, 12.03], [6.714, 4.805, 11.043], [1.519, 7.554, 13.018], [2.625, 6.992, 9.473], [6.955, 6.111, 14.034], [8.62, 5.064, 6.786], [3.021, 6.167, 8.092], [3.737, 1.272, 12.554], [1.346, 3.64, 10.691], [5.094, 8.606, 10.667], [5.498, 3.929, 11.597], [3.666, 8.124, 9.992], [1.186, -0.234, 15.384], [8.81, 6.482, 11.843], [2.45, 4.68, 5.883], [6.457, 4.384, 8.115], [3.416, 8.642, 6.347], [3.221, 0.674, 7.526], [8.301, 5.872, 9.293], [1.993, 8.897, 7.143], [6.089, 3.212, 7.064], [7.825, 0.38, 16.487], [8.752, 9.887, 7.408], [2.376, 6.126, 6.577], [6.188, 8.374, 7.898], [5.011, 3.895, 6.06], [3.763, 1.547, 9.971], [2.528, 4.488, 11.334], [4.674, 1.175, 11.251], [9.232, 0.253, 6.109], [8.257, 5.375, 10.84], [6.235, 4.692, 14.259], [0.744, 7.982, 7.67], [3.233, 3.182, 7.879], [9.786, 8.64, 7.581], [1.149, 7.612, 9.205], [7.53, 5.58, 7.902], [8.826, 3.444, 6.687], [0.48, 1.343, 7.726], [0.002, 1.269, 6.166], [3.533, 9.895, 5.317], [2.537, 6.023, 10.777], [3.462, 3.5, 6.279], [7.404, 2.807, 6.216], [4.726, 8.61, 7.28], [8.807, 0.345, 8.727], [3.287, 2.171, 5.372], [6.732, 10.018, 13.344], [3.953, 1.818, 8.428], [10.551, 2.828, 12.861], [2.821, 0.724, 5.92], [4.021, 4.031, 10.894], [9.991, 2.781, 5.76], [5.827, 2.31, 11.508], [9.069, 2.975, 8.229], [6.738, 9.817, 17.163], [6.768, 6.92, 7.48], [9.789, 1.638, 8.786], [0.836, 6.633, 6.739], [3.269, 1.167, 14.065], [7.237, 9.408, 7.234], [5.141, 10.185, 10.988], [10.213, 1.752, 10.338], [2.277, -0.088, 16.707], [3.229, 7.18, 5.666], [1.272, 0.677, 5.406], [9.202, 4.056, 10.984], [7.026, 3.283, 14.233], [6.198, 8.409, 9.508], [0.596, 4.981, 18.438], [8.428, 5.111, 18.849], [10.549, 7.123, 17.362], [10.048, 5.104, 22.433], [1.991, 5.11, 22.472], [7.559, 3.362, 20.664], [1.771, 3.372, 18.293], [0.843, -0.146, 22.053], [5.261, -0.201, 17.654], [10.085, 3.354, 20.476], [1.992, 8.603, 22.472], [10.397, 5.358, 14.934], [4.793, 5.116, 22.414], [1.41, -0.101, 18.629], [3.423, 8.609, 20.938], [9.596, 1.58, 17.121], [0.985, 3.672, 14.345], [2.477, 8.622, 18.791], [4.794, 1.615, 22.416], [8.18, 6.572, 16.772], [10.085, 6.856, 20.476], [4.834, 6.861, 20.456], [3.313, 3.398, 17.03], [8.389, 1.697, 18.859], [8.676, 5.112, 20.96], [2.828, 6.629, 16.781], [8.676, 1.612, 20.96], [0.843, 6.856, 22.055], [7.561, 6.864, 20.665], [6.084, -0.136, 22.048], [4.793, 8.613, 22.412], [4.38, 5.266, 17.199], [0.845, 3.355, 22.055], [2.305, -0.144, 20.654], [4.833, 3.359, 20.46], [2.517, 2.461, 14.602], [5.27, 7.142, 17.539], [3.05, 5.131, 18.885], [6.086, 3.363, 22.047], [0.494, 8.824, 15.367], [6.257, 8.983, 15.861], [7.233, 5.114, 22.477], [0.565, 1.751, 18.497], [2.308, 3.359, 20.658], [10.048, 8.612, 22.432], [7.016, 6.679, 18.364], [5.898, 2.406, 17.352], [1.995, 1.605, 22.472], [2.281, -0.113, 14.182], [6.086, 6.863, 22.045], [5.945, 4.931, 18.445], [3.03, 1.467, 18.796], [1.72, 6.736, 18.422], [6.483, 8.141, 13.945], [0.562, 3.372, 16.49], [3.424, 1.608, 20.94], [7.236, 1.615, 22.482], [7.557, -0.135, 20.666], [7.271, 3.332, 18.44], [7.233, 8.615, 22.478], [3.424, 5.111, 20.94], [9.302, 8.448, 16.484], [2.305, 6.859, 20.653], [8.675, 8.614, 20.959], [0.081, 0.956, 15.422], [8.526, 3.39, 16.866], [7.611, 8.785, 18.131], [4.832, -0.138, 20.459], [10.053, 1.606, 22.429], [10.084, -0.148, 20.473], [9.739, 5.126, 16.911], [4.228, 1.547, 17.117], [2.23, 4.687, 12.947], [10.187, 9.994, 17.67], [4.493, 7.796, 14.538], [8.559, 8.255, 14.645], [4.047, 8.551, 16.439], [5.273, 4.817, 15.565], [6.759, 1.166, 14.555], [10.058, 7.097, 13.473], [3.376, 6.831, 12.985], [4.555, 0.99, 15.104]]}, "notes_on_the_results": {"known_limit": "Where our DFT code holds a lanthanide's 4f shell in the core, it uses pslibrary's PAW files with an added f projector. That projector was set by agreement with VASP, so a repeat in VASP isn't wholly independent. "}, "run_times": ["melt and quench of 2 cells with the learned potential PET-MAD, 64 runs (154 atoms): 1,901 to 5,498 s each on 4 vCPUs (AMD EPYC, Intel Xeon).", "r²SCAN relaxation in our DFT code, 128 runs (154 atoms): 103 to 530 s each on 16 vCPUs (AMD EPYC, Intel Xeon).", "HSE06 single point in our DFT code, 4 runs (154 atoms): 610 to 1,066 s each on 16 vCPUs (AMD EPYC, Intel Xeon)."]}